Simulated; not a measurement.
{"formula": "Ba7Nb(BO3)6", "space_group": "R-3", "property": "lattice thermal conductivity", "of": {"temperature_K": 300}, "method": {"name": "the phonons' Boltzmann equation with three-phonon, four-phonon and isotope scattering but none by spins, and wave-like tunnelling between branches, on forces from r²SCAN", "program": "The DFT code, phono3py 4.13 and FourPhonon 1.3, with our own scripts for the force constants", "known_error": "In our test of r²SCAN near 300 K on 44 crystals that are bonded in three dimensions, it lay typically 13% above single crystals' measured values and 50% above polycrystals', and one in ten was off by a factor of 2. None of those was a metal or a magnet, or held hydrogen."}, "notes": ["The crystal is taken as perfectly ordered, and any mixing of its elements on one kind of site, as in a solid solution, would usually lower the conductivity, and greatly if their masses differ widely.", "The conductivity is a mean over directions, for the perfect lattice as it is at 0 K, whether or not that survives to this temperature.", "The force constants were fitted to the forces in 48 randomly displaced supercells, with Born charges found by perturbation theory with PBEsol+U, on the crystal as relaxed in that, with a U of 3.5 eV on Nb.", "The forces are those of the ferromagnetic state that was calculated, at 0 K. Heat that the spins carry is left out, and so is their scattering of phonons. That scattering would lower the lattice's part, above all where the spins are disordered. In our test at 300 K, MnF₂, MnO and MnTe, and NiO and Fe₂O₃ with a U, came out at 0.7 to 1.4 times their measured conductivities, but Cr₂O₃ at 3.4 times.", "The strongest bonds set the cubic forces' share, which says little of a loosely held atom.", "The carriers' medians are weighted by the heat that each mode carries, and that of the free path needn't be the product of the other two. These medians follow whichever modes still carry the heat, so more scattering can raise them.", "Branches are counted from the lowest at each wavevector.", "The phonons' mesh has 135 wavevectors, and a listed mode's share of the heat is that of all its equivalent wavevectors together. The modes nearest Γ also stand for the longer waves that the mesh misses, so their shares, and those of the lowest frequencies, depend on the mesh.", "Tunnelling between branches is in the conductivity, and is left out of the shares of the heat and of the medians.", "An element's sites are numbered in the order in which the structure lists them.", "The heat capacity and the diffusivity too are the vibrations' alone.", "Wavevectors q are in the reciprocal axes of the conventional cell.", "The remaining notes are on the crystal's structure and ground state.", "r²SCAN can choose the wrong magnetic order, or give one to a crystal that really has none."], "caution": "The crystal's structure or ground state is in some doubt; see the notes after the results.", "values": {"conductivity_W_per_m_K": 1.0, "conductivity_by_axis_W_per_m_K": {"a": 0.99, "b": 0.99, "c": 1.1}, "isotopically_pure_conductivity_W_per_m_K": 1.0, "conductivity_in_100_nm_grains_W_per_m_K": 0.94, "conductivity_by_axis_within_one_100_nm_grain_W_per_m_K": {"a": 0.89, "b": 0.89, "c": 1.0}, "frequency_below_which_heat_is_carried_in_100_nm_grains_cm-1": {"50%": 39, "90%": 186}, "percent_of_heat_by_the_lowest_three_branches_in_100_nm_grains": 65, "lattice_thermal_diffusivity_mm2_per_s": 0.54, "isochoric_heat_capacity_MJ_per_m3_K": 1.95, "heat_carriers": {"median_free_path_nm": 13, "median_speed_km_per_s": 2.0, "median_lifetime_ps": 5.3, "percent_of_heat_capacity_that_carries_half_the_heat": 0.59}, "frequency_below_which_heat_is_carried_cm-1": {"50%": 37, "90%": 156}, "percent_of_heat_by_frequency_cm-1": {"0 to 50": 70, "50 to 100": 16, "100 to 150": 4, "150 to 200": 2, "200 to 250": 1, "250 to 300": 3, "over 300": 4}, "percent_of_heat_by_branch": {"1": 28, "2": 28, "3": 14, "4": 1, "5": 2, "6": 1, "7 to 96": 26}, "modes_that_carry_the_most_heat": [{"branch": 2, "at": "q = (1/3, 0, 0)", "equivalent_wavevectors": 6, "frequency_cm-1": 24, "speed_km_per_s": 2.3, "lifetime_ps": 13, "percent_of_heat": 7.7}, {"branch": 1, "at": "q = (1/3, 0, 0)", "equivalent_wavevectors": 6, "frequency_cm-1": 22, "speed_km_per_s": 2.2, "lifetime_ps": 12, "percent_of_heat": 6.6}, {"branch": 3, "at": "q = (0, 0, 1/5)", "equivalent_wavevectors": 2, "frequency_cm-1": 35, "speed_km_per_s": 4.5, "lifetime_ps": 11, "percent_of_heat": 5.9}, {"branch": 3, "at": "q = (1/3, 0, 0)", "equivalent_wavevectors": 6, "frequency_cm-1": 39, "speed_km_per_s": 3.2, "lifetime_ps": 4.8, "percent_of_heat": 5.7}, {"branch": 2, "at": "q = (0, 1/3, 1/5)", "equivalent_wavevectors": 6, "frequency_cm-1": 28, "speed_km_per_s": 2.2, "lifetime_ps": 13, "percent_of_heat": 5.6}, {"branch": 1, "at": "q = (1/3, 0, 1/5)", "equivalent_wavevectors": 6, "frequency_cm-1": 27, "speed_km_per_s": 2.1, "lifetime_ps": 13, "percent_of_heat": 5.3}, {"branch": 1, "at": "q = (0, 1/3, 1/5)", "equivalent_wavevectors": 6, "frequency_cm-1": 26, "speed_km_per_s": 2.0, "lifetime_ps": 14, "percent_of_heat": 4.9}, {"branch": 2, "at": "q = (1/3, 0, 1/5)", "equivalent_wavevectors": 6, "frequency_cm-1": 27, "speed_km_per_s": 2.1, "lifetime_ps": 6.4, "percent_of_heat": 2.6}], "heat_capacity_weighted_anharmonic_linewidth_percent_of_frequency": 4.0, "cubic_forces_at_classical_thermal_displacements_percent_of_harmonic": 15, "four_phonon_percent_of_heat_carrying_phonons_scattering": 13, "tunnelling_percent_of_conductivity": 35}, "structure": {"cell": {"a": 13.136, "c": 9.599}, "sites": [["Ba", "3a", 0, 0, 0], ["Ba", "18f", 0.0384, 0.4677, 0.3057], ["Nb", "3b", 0, 0, 0.5], ["B", "18f", 0.0582, 0.1936, 0.2513], ["O", "18f", -0.0043, 0.7468, 0.7949], ["O", "18f", 0.0377, 0.1502, 0.3899], ["O", "18f", 0.0417, 0.8656, 0.1717]], "relaxed_in": "r²SCAN", "starting_structure": "a guess, made by putting other elements into another crystal's structure, and relaxing or resizing it with learned potentials"}, "ground_state": {"method": "r²SCAN", "program": "dft", "energy_above_hull_meV_per_atom": 9, "magnetic_order": "ferromagnetic", "kind_of_order_is_decided_in_this_method": false}, "notes_on_the_results": {"notes": ["The conductivity would be 11% higher without four-phonon scattering, and unchanged in the relaxation-time approximation.", "Our own correction for the longest sound waves, which phono3py's mesh samples poorly, gives 13% of the conductivity.", "The grains' walls are taken to scatter every phonon. The conductivity in grains includes 0.36 W/(m K) of tunnelling, which was calculated again with the walls' scattering added to the modes' widths. The values by axis within one grain include tunnelling.", "Tunnelling isn't calculated again for the mean values without four-phonon scattering and with one isotope of each element, but is held at 0.36 W/(m K).", "By the fitted force constants, the lowest optical mode at Γ is 59 cm⁻¹, moving the atoms mostly perpendicular to c, with 87% of its kinetic energy on Ba (87% on Ba2) and 11% on O; and the lowest mode of the waves that double the cell, at q = (1/2, 0, 1/2), is 43 cm⁻¹, with 74% of its kinetic energy on Ba (74% on Ba2) and 15% on O. A mode can be low because its atoms are heavy, so these shares needn't show which atom is held most loosely.", "A separate calculation of its harmonic spectrum, by frozen waves, found no imaginary mode at its own wavevectors.", "The remaining notes are on the crystal's structure and ground state.", "The magnetic order is undecided, since the lowest states are too close to rank with confidence. The spins lie 8.2 Å or more apart and hardly couple, so they would be paramagnetic at all but the lowest temperatures.", "Without a U, the gap in r²SCAN of a compound with moments on an open d shell can be several times too narrow."]}, "run_times": {"this_property": ["Drawing of randomly displaced supercells: 3 s on 4 vCPUs (AMD EPYC).", "r²SCAN single point, 52 runs (spin-polarised): from 28 s (96 atoms, 4 k-points) to 5.9 min (160 atoms, 12 k-points) on 16 vCPUs, summing to 89 min.", "PBEsol+U single point, 2 runs (32 atoms, 3×3×3 k-mesh, spin-polarised): 19 to 23 s each on 4 vCPUs (AMD EPYC).", "PBEsol+U single point (32 atoms, 100 k-points, spin-polarised): 30 s on 16 vCPUs (AMD EPYC).", "PBEsol+U search for the lowest filling of the orbitals (32 atoms, 2×2×2 k-mesh, spin-polarised, light settings): 8.9 min on 4 vCPUs (AMD EPYC).", "PBEsol+U relaxation (32 atoms, 3×3×3 k-mesh, spin-polarised, 7 steps): 20 s on 16 vCPUs (AMD EPYC).", "PBEsol+U single point with band energies, 2 runs (32 atoms, 100 k-points, spin-polarised): 27 s (bands at 28 k-points) and 32 s (bands at 48 k-points) on 16 vCPUs (AMD EPYC).", "PBEsol+U DFPT permittivity and Born charges with their ground state (32 atoms, 28 k-points, further k-points of its own for the field's response, spin-polarised): 88 s on 16 vCPUs (AMD EPYC).", "phono3py and FourPhonon, phonon Boltzmann transport with three-phonon scattering and randomly sampled four-phonon processes, after a fit of force constants to given forces (32 atoms, 135 three-phonon q-points): 6.2 min on 16 vCPUs (AMD EPYC).", "Together these used 27 vCPU-hours."]}}